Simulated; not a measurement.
{"formula": "K2AgVS4", "space_group": "Fddd", "property": "the gap in a hybrid whose exact exchange follows the crystal's screening at every distance", "method": {"name": "a range-separated dielectric-dependent hybrid, starting from the crystal as relaxed in r²SCAN+rVV10", "program": "dft", "run_in": "DD-RSH-CAM with spin–orbit coupling", "in_general": "DD-RSH-CAM (Chen et al., 2018, Phys. Rev. Materials 2, 073803) has full exact exchange at short range, and at long range a share 1/ε∞, by r²SCAN. Elements beyond Ni bring spin–orbit coupling, except beside some lanthanides. Zero-point motion is omitted. On 37 semiconductors without O or Cu, at measured cells, its mean error was 0.16 eV, and plain HSE06's 0.22. Many oxides' gaps are 0.5 to 1 eV too wide. The DFT code gives the permittivity, the screening and the levels. Our own scripts fit the range, and find the band edges, taking levels between the k-mesh's points from a like hybrid of shorter range.", "caveats": ["Where a band edge is made of d levels whose shell isn't full, DD-RSH-CAM's gap can be far too wide: by 1 to 3 eV in the monoxides from MnO to NiO (Liu et al., 2020, J. Phys.: Condens. Matter 32, 015502). In our tests it is 0.7 eV too wide in TiO₂, whose shell is empty, and in LiCoO₂, whose cobalt has no moment, it is 6.5 eV where HSE06 gives 4.2."]}, "notes": ["Where a band edge is made of d levels whose shell isn't full, DD-RSH-CAM's gap can be far too wide: by 1 to 3 eV in the monoxides from MnO to NiO (Liu et al., 2020, J. Phys.: Condens. Matter 32, 015502). In our tests it is 0.7 eV too wide in TiO₂, whose shell is empty, and in LiCoO₂, whose cobalt has no moment, it is 6.5 eV where HSE06 gives 4.2."], "structure": {"origin_choice": 2, "cell": {"a": 5.765, "b": 12.811, "c": 21.943}, "sites": [["K", "16g", 0.125, 0.125, 0.443], ["Ag", "8a", 0.125, 0.125, 0.125], ["V", "8b", 0.125, 0.125, 0.625], ["S", "32h", 0.0787, 0.2733, 0.9332]], "relaxed_in": "r²SCAN+rVV10", "starting_structure": "a measured one from the Crystallography Open Database"}, "values": {"band_gap_by_DD-RSH-CAM_in_eV": 3.28, "excess_of_the_least_direct_gap_over_the_band_gap_by_DD-RSH-CAM_in_eV": 0.19, "electronic_permittivity_by_r²SCAN": 4.61, "inverse_range_of_the_screening_in_Å⁻¹": 1.23}, "notes_on_the_results": {"notes": ["The DFT code calculated the crystal as relaxed in r²SCAN+rVV10, with no atom moved, and made its orbitals self-consistent in the dielectric-dependent hybrid DD-RSH-CAM. Here its share of exact exchange falls from 100% at short range to 21.7% at long range, and the rest is PBE's. The share is half way down when two electrons are 0.39 Å apart.", "The share at long range is the inverse of the electronic permittivity, which by perturbation theory in r²SCAN is 4.61, the mean of the principal values 4.00, 4.28 and 5.55.", "The inverse range, μ = 1.23 Å⁻¹, is fitted to the screening, as calculated at 1644 wavevectors in the random-phase approximation on r²SCAN's bands.", "Band gap in DD-RSH-CAM, with spin–orbit coupling: 3.28 eV, indirect, from a point near k = (0.49, 0, 0) to the zone-boundary point k = (0, 1, 0). The least direct gap is 3.47 eV, at a point near k = (0.49, 0, 0). Without the coupling the band gap is the same. The change that the coupling makes was found on a coarser k-mesh. Here k is in the reciprocal axes of the conventional cell."]}, "run_times": {"this_calculation": ["r²SCAN DFPT permittivity and Born charges with their ground state (16 atoms, 48 k-points, further k-points of its own for the field's response): 17 s on 16 vCPUs (Intel Xeon).", "RPA@r²SCAN dielectric matrix at one q-point with its ground state (16 atoms, 3 k-points, 1,690 empty bands, 150 eV screening cutoff): 1.9 min on 16 vCPUs (Intel Xeon).", "DD-RSH-CAM single point, 2 runs (16 atoms): 76 s (15 k-points) and 2.1 min (45 k-points) on 16 vCPUs (AMD EPYC).", "DD-RSH-CAM's screened stand-in single point with band energies, 2 runs (16 atoms, bands at 5 k-points): 71 s (15 k-points) and 3.2 min (45 k-points) on 16 vCPUs (AMD EPYC).", "r²SCAN+SOC single point with band energies (16 atoms, 20 k-points, with a search for the band edges over many further k-points): 19 s on 16 vCPUs (Intel Xeon).", "DD-RSH-CAM+SOC single point (16 atoms, 15 k-points): 4.7 min on 16 vCPUs (AMD EPYC).", "DD-RSH-CAM's screened stand-in+SOC single point with band energies (16 atoms, 15 k-points, bands at 2 k-points): 3.8 min on 32 vCPUs (AMD EPYC).", "Together these used 6.0 vCPU-hours."]}}